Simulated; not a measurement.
{"material": "amorphous SiO₂/largely crystalline HfO₂ with an oxide layer of 75% B and 25% Ag", "family": "dipole layers between amorphous silica and largely crystalline hafnia", "design": {"dopant": "Ag", "codopant": "B", "share": 75}, "added_cations_1e14_per_cm2": {"Ag": 1.81, "B": 5.44}, "method": "Learned potentials made this structure. NEP89 quenched the two films, and PET-MAD relaxed them, and then, with every mass set to 25 u, melted the middle of the stack at 5000 K, held it at 3200 K for 4.5 ps, cooled it to 1400 K in 9 ps and then to 100 K, and relaxed it. r²SCAN at 500 eV (PAW, Γ point, dipole correction) then relaxed it for up to 12 steps, towards 0.12 eV/Å. Atoms tagged 0 stayed where the potentials put them, and those tagged 2 moved as one body. The undoped stacks' and crystalline oxides' values were calculated beforehand in the DFT code, with the same PAW files. A threshold shift is the vacuum step of a blank, which is the same stack with a layer of HfO₂, less this stack's.", "check_against_measurements": "This method missed its check: for six elements, differences between mean shifts were 0.32 V off, where 0.25 was allowed and predicting no change gives 0.44. That supports a large change's direction, and not its size. The other quantities are unchecked. No measured shift was compared for Ag. No measured shift was compared for B.", "limits": "There is no silicon channel, gate metal or fixed charge, and the layer was put at the interface by hand. The potentials have no explicit long-range electrostatics. PET-MAD's energies favour large dipoles more than r²SCAN's do, so it probably exaggerates differences between layers. The slab's free faces can set its gap. The melt's height is fixed by an assumed volume for each oxide, which the added thickness mostly repeats.", "note": "This is one small glass. Its step scatters from glass to glass by 0.6 to 1.2 V, depending on the layer, so only the mean of many is a prediction. A state's shares are as the DFT code divides it among the atoms, and another division would give other shares.", "zero_of_the_shifts": "The blank only adds HfO₂ to HfO₂, which should shift nothing, yet its vacuum step lies 0.26 ± 0.05 V from that of the stack with no layer, for an unknown cause. So the zero of these shifts is unsure by about that much, and those from the blank were mostly more negative than the measured ones.", "threshold_shift_of_all_cells_V": {"mean": -0.613, "standard_error": 0.095, "cells": 127, "mean_from_the_stack_with_no_layer": -0.352}, "r2SCAN": {"vacuum_step_hafnia_less_silica_eV": -1.455, "slab_gap_eV": 3.082, "highest_filled_state_shares": {"O": 0.48, "Si": 0.0, "Hf": 0.05, "Ag": 0.47, "B": 0.0}, "lowest_empty_state_shares": {"O": 0.38, "Si": 0.01, "Hf": 0.08, "Ag": 0.49, "B": 0.04}, "threshold_shift_V": -0.336, "largest_force_left_eV_per_angstrom": 0.091, "dopants": {"Ag": {"effective_coordination_number": 2.47, "oxygen_bond_angstrom": 2.311, "share_of_its_oxygens_on_Si": 0.2, "share_of_its_oxygens_on_Hf": 1.0}, "B": {"effective_coordination_number": 3.12, "oxygen_bond_angstrom": 1.385, "share_of_its_oxygens_on_Si": 0.29, "share_of_its_oxygens_on_Hf": 0.71}}, "Si_O_Si_bridges": 44, "oxygens_on_one_Si": 8, "O_O_bonds": 0}, "structure_from_the_learned_potentials": {"cell_angstrom": [10.5, 10.5, 29.0], "elements": "O O Si O Si O Si O O O O Si O Si O O Si O O O O O O Si O O O O Si O O O Si Si Si O O Si O O Si O Si O O Si Si O O Si O Si Si O Si Si O O O O O O O O O O O Si O O Si Si Hf O O Hf O Hf Hf O O O O O O Hf O Hf O O O O O Hf Hf O Hf Hf O O Hf Hf O O Hf Hf Hf O O Hf O Hf O O O O O O Hf Hf O O O Hf O Hf O O O O O O O O O O O O Hf O O O Hf Hf O O O Ag O B O Ag B B O O O O O B B B", "tags": "111000110001001010101111110011110111101001001100010100001011100110110101222222112212222211212222122111211211212111222212121211211121111121121121111111111111111111", "positions_angstrom": [[7.108, 3.067, 10.61], [2.935, 5.303, 10.637], [1.407, 5.895, 10.797], [10.055, 2.446, 9.158], [4.059, 4.326, 6.208], [10.076, 6.903, 7.999], [4.364, 5.703, 11.255], [8.0, 1.275, 12.506], [9.13, 8.247, 6.121], [6.52, 6.773, 7.963], [8.006, 0.011, 6.053], [5.074, 8.53, 11.399], [5.602, 4.932, 6.142], [1.937, 6.441, 5.9], [1.294, 7.306, 9.963], [5.473, 0.71, 6.79], [8.028, 5.226, 13.499], [7.048, 4.171, 8.195], [8.187, 6.397, 12.353], [9.766, 10.467, 7.906], [9.042, 0.356, 10.35], [5.418, 8.287, 9.846], [4.43, 9.967, 11.744], [4.262, 0.818, 12.635], [4.872, 2.913, 9.271], [1.048, 5.891, 12.353], [3.003, 5.303, 5.362], [2.064, 6.485, 7.525], [9.119, 0.184, 11.946], [7.319, 3.788, 13.08], [2.115, 3.018, 9.484], [4.839, 4.977, 12.627], [3.913, 1.186, 6.634], [7.903, 7.882, 11.771], [6.164, 3.871, 9.554], [2.433, 1.449, 15.527], [9.744, 1.822, 18.052], [9.46, 9.825, 6.416], [5.56, 5.258, 10.22], [7.665, 1.368, 8.247], [1.809, 9.397, 6.157], [7.958, 7.777, 10.131], [6.841, 5.403, 7.139], [6.835, 9.361, 8.166], [8.855, 9.107, 12.295], [0.632, 3.277, 10.01], [6.793, 7.977, 9.021], [0.389, 10.054, 5.632], [3.007, 0.001, 5.925], [4.011, 1.173, 15.624], [3.948, 2.685, 5.916], [3.407, 2.96, 8.58], [1.074, 7.456, 8.36], [0.328, 6.162, 5.595], [9.141, 1.09, 8.922], [9.542, 6.713, 6.473], [6.436, 8.371, 12.261], [3.537, 4.511, 7.688], [4.461, 0.494, 14.202], [5.43, 1.923, 12.286], [0.398, 4.867, 10.004], [3.166, 1.264, 8.08], [1.465, 8.93, 7.72], [0.633, 2.809, 11.556], [4.141, 7.254, 11.725], [2.218, 7.992, 5.395], [0.114, 0.473, 12.524], [6.955, 2.501, 12.13], [8.254, 5.712, 6.36], [2.726, 1.319, 12.363], [6.946, 0.243, 7.296], [1.17, 1.701, 12.607], [9.817, 8.796, 23.201], [2.814, 2.299, 21.632], [8.062, 4.703, 23.628], [8.066, 0.889, 22.112], [9.812, 2.301, 21.629], [4.564, 0.889, 22.116], [4.439, 4.188, 17.006], [1.103, 3.537, 16.047], [2.814, 7.547, 21.616], [1.065, 9.941, 23.633], [8.374, 8.806, 19.688], [8.068, 9.945, 23.633], [9.816, 5.02, 21.813], [6.316, 8.798, 23.205], [6.314, 10.274, 21.823], [1.067, 6.135, 22.096], [7.064, 5.965, 14.621], [8.149, 1.076, 20.045], [4.562, 9.944, 23.638], [0.851, 8.39, 15.778], [9.82, 7.547, 21.613], [2.816, 3.552, 23.214], [6.315, 3.556, 23.209], [8.063, 2.259, 23.585], [2.577, 1.881, 19.356], [9.814, 3.553, 23.211], [9.817, 10.274, 21.817], [7.854, 3.552, 19.602], [1.474, 9.332, 17.487], [0.965, 4.735, 14.001], [4.567, 2.257, 23.589], [8.115, 3.849, 16.55], [7.643, 4.881, 17.992], [1.066, 0.888, 22.111], [9.757, 2.986, 19.676], [1.119, 6.258, 19.958], [1.065, 7.499, 23.571], [9.766, 7.01, 19.272], [1.066, 4.697, 23.629], [1.248, 4.596, 17.733], [5.993, 5.723, 16.786], [0.436, 8.771, 19.14], [6.315, 5.02, 21.808], [8.068, 7.505, 23.567], [6.311, 2.3, 21.629], [2.817, 5.017, 21.815], [2.972, 6.952, 19.365], [8.066, 6.138, 22.094], [4.503, 1.344, 19.939], [4.567, 4.702, 23.629], [3.021, 3.107, 17.868], [2.815, 8.796, 23.203], [0.725, 1.017, 20.079], [6.664, 7.762, 19.383], [1.061, 2.254, 23.586], [4.852, 6.612, 19.87], [4.783, 5.162, 14.995], [4.825, 2.566, 15.836], [6.317, 7.55, 21.615], [3.04, 5.593, 17.843], [1.214, 3.502, 19.468], [2.043, 0.579, 17.995], [9.797, 10.172, 17.299], [0.529, 6.686, 17.412], [4.569, 7.504, 23.567], [1.426, 6.104, 15.346], [6.361, 2.111, 19.442], [2.815, 10.272, 21.82], [9.782, 4.845, 18.582], [3.03, 8.411, 18.162], [4.566, 6.136, 22.094], [9.616, 10.344, 19.361], [0.941, 2.542, 13.98], [6.41, 0.907, 17.849], [4.504, 0.035, 16.718], [8.876, 8.097, 16.063], [9.474, 4.904, 14.067], [5.565, 10.346, 17.6], [7.986, 6.221, 20.047], [7.174, 2.24, 15.501], [10.044, 1.018, 16.977], [0.915, 7.071, 16.118], [5.811, 9.145, 18.235], [5.741, 3.773, 18.416], [8.073, 7.009, 17.832], [2.947, 4.268, 13.861], [0.088, 1.322, 15.811], [1.191, 2.189, 15.432], [4.15, 4.781, 13.779], [6.025, 5.676, 15.426]]}, "structure_after_r2SCAN": {"cell_angstrom": [10.5, 10.5, 29.0], "elements": "O O Si O Si O Si O O O O Si O Si O O Si O O O O O O Si O O O O Si O O O Si Si Si O O Si O O Si O Si O O Si Si O O Si O Si Si O Si Si O O O O O O O O O O O Si O O Si Si Hf O O Hf O Hf Hf O O O O O O Hf O Hf O O O O O Hf Hf O Hf Hf O O Hf Hf O O Hf Hf Hf O O Hf O Hf O O O O O O Hf Hf O O O Hf O Hf O O O O O O O O O O O O Hf O O O Hf Hf O O O Ag O B O Ag B B O O O O O B B B", "tags": "111000110001001010101111110011110111101001001100010100001011100110110101222222112212222211212222122111211211212111222212121211211121111121121121111111111111111111", "positions_angstrom": [[7.078, 3.014, 10.602], [2.907, 5.29, 10.634], [1.385, 5.89, 10.802], [10.055, 2.446, 9.158], [4.059, 4.326, 6.208], [10.076, 6.903, 7.999], [4.341, 5.664, 11.253], [7.974, 1.224, 12.48], [9.13, 8.247, 6.121], [6.52, 6.773, 7.963], [8.006, 0.011, 6.053], [5.052, 8.503, 11.387], [5.602, 4.932, 6.142], [1.937, 6.441, 5.9], [1.286, 7.302, 9.964], [5.473, 0.71, 6.79], [7.951, 5.168, 13.499], [7.048, 4.171, 8.195], [8.107, 6.362, 12.373], [9.766, 10.467, 7.906], [9.025, 0.328, 10.33], [5.411, 8.277, 9.837], [4.383, 9.927, 11.731], [4.218, 0.767, 12.63], [4.868, 2.9, 9.248], [1.012, 5.87, 12.359], [3.003, 5.303, 5.362], [2.064, 6.485, 7.525], [9.095, 0.142, 11.922], [7.259, 3.733, 13.066], [2.111, 3.018, 9.472], [4.773, 4.907, 12.621], [3.913, 1.186, 6.634], [7.873, 7.851, 11.775], [6.16, 3.85, 9.55], [2.302, 1.307, 15.532], [9.597, 1.732, 18.055], [9.46, 9.825, 6.416], [5.55, 5.227, 10.23], [7.665, 1.368, 8.247], [1.809, 9.397, 6.157], [7.944, 7.748, 10.137], [6.841, 5.403, 7.139], [6.835, 9.361, 8.166], [8.842, 9.068, 12.282], [0.633, 3.277, 10.01], [6.793, 7.977, 9.021], [0.389, 10.054, 5.632], [3.007, 0.001, 5.925], [3.882, 1.061, 15.619], [3.948, 2.685, 5.916], [3.402, 2.96, 8.569], [1.074, 7.456, 8.36], [0.328, 6.162, 5.595], [9.141, 1.09, 8.922], [9.542, 6.713, 6.473], [6.416, 8.375, 12.252], [3.537, 4.511, 7.688], [4.378, 0.419, 14.197], [5.402, 1.86, 12.301], [0.38, 4.861, 10.004], [3.166, 1.264, 8.08], [1.465, 8.93, 7.72], [0.638, 2.812, 11.563], [4.147, 7.213, 11.726], [2.218, 7.992, 5.395], [0.096, 0.43, 12.474], [6.921, 2.444, 12.122], [8.254, 5.712, 6.36], [2.694, 1.294, 12.354], [6.946, 0.243, 7.296], [1.137, 1.664, 12.594], [9.667, 8.704, 23.222], [2.663, 2.206, 21.653], [7.912, 4.61, 23.649], [7.916, 0.796, 22.134], [9.661, 2.209, 21.65], [4.414, 0.796, 22.137], [4.299, 4.092, 17.017], [1.016, 3.417, 16.062], [2.663, 7.454, 21.637], [0.915, 9.848, 23.654], [8.227, 8.712, 19.714], [7.918, 9.853, 23.654], [9.665, 4.927, 21.834], [6.166, 8.705, 23.226], [6.164, 10.181, 21.844], [0.916, 6.042, 22.117], [6.961, 5.862, 14.624], [8.002, 0.978, 20.061], [4.412, 9.852, 23.659], [0.734, 8.271, 15.776], [9.67, 7.455, 21.634], [2.665, 3.46, 23.235], [6.164, 3.463, 23.23], [7.913, 2.167, 23.606], [2.439, 1.777, 19.374], [9.663, 3.461, 23.232], [9.666, 10.181, 21.838], [7.719, 3.446, 19.598], [1.344, 9.232, 17.481], [0.889, 4.664, 13.97], [4.416, 2.165, 23.61], [8.027, 3.759, 16.533], [7.523, 4.771, 17.98], [0.915, 0.795, 22.132], [9.623, 2.884, 19.695], [0.967, 6.165, 19.986], [0.915, 7.406, 23.592], [9.627, 6.916, 19.29], [0.915, 4.604, 23.65], [1.099, 4.489, 17.73], [5.884, 5.619, 16.783], [0.283, 8.68, 19.131], [6.165, 4.928, 21.829], [7.918, 7.412, 23.588], [6.16, 2.207, 21.65], [2.667, 4.925, 21.836], [2.822, 6.839, 19.381], [7.916, 6.045, 22.115], [4.363, 1.247, 19.964], [4.416, 4.609, 23.65], [2.924, 2.991, 17.907], [2.664, 8.703, 23.224], [0.567, 0.931, 20.101], [6.523, 7.659, 19.401], [0.91, 2.162, 23.607], [4.698, 6.52, 19.897], [4.678, 5.057, 14.989], [4.673, 2.465, 15.859], [6.167, 7.458, 21.636], [2.9, 5.476, 17.871], [1.076, 3.398, 19.465], [1.895, 0.472, 18.027], [9.666, 10.086, 17.301], [0.395, 6.577, 17.424], [4.418, 7.411, 23.588], [1.309, 5.973, 15.375], [6.219, 2.016, 19.458], [2.665, 10.179, 21.841], [9.646, 4.746, 18.603], [2.874, 8.291, 18.179], [4.415, 6.044, 22.115], [9.47, 10.245, 19.371], [0.854, 2.459, 13.984], [6.237, 0.812, 17.867], [4.366, -0.09, 16.703], [8.725, 8.098, 16.143], [9.406, 4.851, 14.048], [5.414, 10.233, 17.604], [7.839, 6.126, 20.066], [6.996, 2.144, 15.597], [9.914, 0.936, 16.982], [0.792, 6.956, 16.129], [5.666, 9.04, 18.244], [5.615, 3.666, 18.406], [7.947, 6.906, 17.852], [2.862, 4.178, 13.822], [-0.042, 1.234, 15.812], [1.075, 2.084, 15.433], [4.068, 4.693, 13.759], [5.919, 5.568, 15.422]]}, "run_times": ["melt and quench of 2 cells with the learned potential PET-MAD, 64 runs (162 atoms): 2,825 to 5,617 s each on 4 vCPUs (AMD EPYC, Intel Xeon).", "r²SCAN relaxation, 127 runs (162 atoms): 125 to 1,172 s each on 16 vCPUs (AMD EPYC, Intel Xeon).", "HSE06 single point, 4 runs (162 atoms): 470 to 717 s each on 16 vCPUs (AMD EPYC, Intel Xeon)."]}